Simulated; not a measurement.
{"formula": "Sr2YRuO6", "space_group": "Fm-3m", "property": "refractive index and optical absorption", "method": {"name": "r²SCAN by independent particles, moved to HSE06's gap, without excitons, local fields, phonons or spin–orbit coupling", "program": "dft", "known_error": "We have no test on magnets, and in our tests on 54 other crystals with direct gaps over 1.2 eV, it missed the refractive index measured below the gap by 3% on average."}, "notes": ["The onsets share the error of HSE06's gap. In our one test on a magnet of a 4d or 5d metal HSE06's gap was about 2 eV wider than the measured one, and in 44 magnetic insulators of 3d metals it missed by 0.7 eV on average.", "The remaining notes are on the crystal's structure and ground state.", "r²SCAN can choose the wrong magnetic order, or give one to a crystal that really has none."], "caution": "Some of these results are doubtful; see the notes after them.", "structure": {"cell": {"a": 8.223}, "sites": [["Sr", "8c", 0.25, 0.25, 0.25], ["Y", "4a", 0, 0, 0], ["Ru", "4b", 0.5, 0.5, 0.5], ["O", "24e", 0.265, 0, 0]], "relaxed_in": "r²SCAN", "starting_structure": "a guess, made by putting other elements into a known structure and scaling its cell"}, "values": {"refractive_index_at_long_wavelengths": 2.21, "electronic_permittivity": 4.86, "refractive_index_at_589_nm": 2.35, "abbe_number": null, "onset_of_direct_absorption_at_1_per_μm_eV": 2.98, "onset_above_band_gap_eV": 0.86, "onset_of_direct_absorption_at_10_per_μm_eV": 3.08, "direct_absorption_at_589_nm_per_μm": 0, "efficiency_of_an_ideal_solar_cell_0.5_μm_thick_by_direct_absorption_percent": 5.0}, "ground_state": {"method": "r²SCAN", "program": "dft", "energy_above_hull_meV_per_atom": 38, "magnetic_order": "antiferromagnetic"}, "notes_on_the_results": {"notes": ["Every transition is moved up by 1.26 eV, which makes the least direct gap 2.41 eV, as in HSE06. The band gap in HSE06 is 2.12 eV, and without phonons nothing is absorbed between the two.", "The transition across r²SCAN's least direct gap is weak: its Kane energy 2|p|²/m is 0.03 eV, as a mean over polarisations. That is summed over the 2 transitions within about 0.03 eV of the lowest. The first transition at that point whose mean Kane energy is 1 eV or more lies 1.11 eV higher.", "Direct absorption that is under 1 per μm, but can still matter in a thick piece, begins at the least direct gap of 2.41 eV.", "Some polarisation reaches 1 per μm at 2.98 eV, and at 3.06 eV all of them do, a spread of 0.08 eV.", "Up to 9 eV, the mean ε₂, smoothed by 0.1 eV, has peaks of 6.7 at 3.2 eV, 6.1 at 4.6 eV and 1.0 at 6.0 eV.", "The mean index rises by 0.1740 from 656 to 486 nm, for an Abbe number of 7.8, which doesn't count, since the crystal absorbs at or near those wavelengths.", "Sunlight (AM1.5G) offers 12.1 mA/cm² above the band gap of 2.12 eV, of which a film 500 nm thick on a mirror, with no reflection at its front, absorbs 3.1 by direct transitions. With only the radiative loss of a perfect absorber with that gap, a film's efficiency would be 5.0%. That is as uncertain as the absorption near the edge.", "The shift exceeds the gap that it corrects, so the strength of the absorption near the edge is uncertain. Where that absorption is strong, the index is uncertain too, even at long wavelengths. In a magnet one shift for all transitions is crude, and those within an ion's own shell, which colour many such crystals, are missing. Its magnetic order, with its orbitals, has less symmetry than the given structure, and so adds to any difference between polarisations. Domains, or warmth, would average that part out.", "The order of its spins splits polarisations that the given structure makes alike, so the spread of the onsets is unsure, and the birefringence may owe something to that order.", "The remaining notes are on the crystal's structure and ground state.", "The crystal lies 38 meV per atom above another structure of this formula, one from the Materials Project in space group P2_1/c.", "Without a U, the gap in r²SCAN of a compound with moments on an open d shell can be several times too narrow.", "The ground state leaves out spin–orbit coupling, which is strong on Ru, and can change or remove the moments, and with them the order and any gap."]}, "run_times": {"this_property": ["HSE06 single point with band energies (20 atoms, 32 k-points, bands at 1 k-point, spin-polarised): 21 s on 16 vCPUs (AMD EPYC).", "r²SCAN single point with independent-particle optics (20 atoms, 150 k-points, 75-point k-mesh for the optics, 183 bands, k·p interpolation between the k-points, spin-polarised): 37 s on 16 vCPUs (AMD EPYC).", "r²SCAN single point with independent-particle optics (20 atoms, 150 k-points, 1 k-point for the optics, 66 empty bands, spin-polarised): 27 s on 16 vCPUs (AMD EPYC).", "Together these used 23 vCPU-minutes."]}}